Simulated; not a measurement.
{"formula": "MgNi3In2", "space_group": "Cmmm", "property": "plasma frequency and Fermi velocity", "method": {"name": "r²SCAN", "program": "The DFT code and BoltzTraP2 26.3.1", "known_error": "In our tests on 28 metals, its plasma frequencies missed the measured ones by 13% in the median and were mostly too high, most of all in the magnets Fe and FeSn, at 1.7 and 2.6 times the measured."}, "notes": ["BoltzTraP2 interpolated the bands from 908 irreducible k-points. The sums over the Fermi surface are at 300 K, without spin–orbit coupling. The plasma frequency is Drude's, unscreened. All electrons are taken to have one mean free path λ, which isn't calculated. Correlations that make electrons heavier are left out."], "values": {"plasma_frequency_eV": 5.79, "rms_fermi_velocity_1e5_m_per_s": 6.16, "resistivity_times_mean_free_path_1e-16_ohm_m2": 9.3, "lowest_plasma_frequency_eV": 5.57, "highest_plasma_frequency_eV": 5.98, "resistivity_times_mean_free_path_along_best_axis_1e-16_ohm_m2": 9.01, "resistivity_times_mean_free_path_along_worst_axis_1e-16_ohm_m2": 9.59}, "structure": {"cell": {"a": 4.299, "b": 12.96, "c": 3.158}, "sites": [["Mg", "2a", 0, 0, 0], ["Ni", "2c", 0.5, 0, 0.5], ["Ni", "4j", 0, 0.1707, 0.5], ["In", "4i", 0, 0.3385, 0]], "relaxed_in": "r²SCAN", "starting_structure": "a calculated one from the Alexandria database"}, "ground_state": {"method": "r²SCAN", "program": "dft", "energy_above_hull_meV_per_atom": 55, "magnetic_order": "none"}, "notes_on_the_results": {"notes": ["The plasma frequency is 5.98 eV along c, 5.81 along a and 5.57 along b, with a root mean square of 5.79. On their own k-mesh, these sums have 0.50 states per eV and atom at the Fermi level.", "The resistivity times λ is 9.01 × 10⁻¹⁶ Ω m² along a, 9.32 along c and 9.59 along b, with a harmonic mean of 9.30."]}, "run_times": {"this_property": ["r²SCAN single point with band energies, 3 runs (6 atoms, 486 k-points): from 12 s (bands at 152 k-points) to 26 s (bands at 320 k-points) on 4 vCPUs (AMD EPYC), summing to 60 s.", "r²SCAN single point with band energies, 2 runs (6 atoms, 486 k-points): 9 s (bands at 908 k-points) and 10 s (bands at 375 k-points) on 16 vCPUs (AMD EPYC).", "BoltzTraP2, band interpolation and Boltzmann transport, 3 runs (6 atoms, 4 bands): from 8 s (152 irreducible k-points) to 12 s (908 irreducible k-points) on 4 vCPUs (AMD EPYC), summing to 29 s.", "Together these used 11 vCPU-minutes."]}}